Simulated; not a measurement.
{"formula": "Ti3CoPt", "space_group": "P2_1/m", "property": "plasma frequency and Fermi velocity", "method": {"name": "r²SCAN", "program": "The DFT code and BoltzTraP2 26.3.1", "known_error": "In our tests on 28 metals, its plasma frequencies missed the measured ones by 13% in the median and were mostly too high, most of all in the magnets Fe and FeSn, at 1.7 and 2.6 times the measured."}, "notes": ["BoltzTraP2 interpolated the bands from 3810 irreducible k-points. The sums over the Fermi surface are at 300 K, without spin–orbit coupling. The plasma frequency is Drude's, unscreened. All electrons are taken to have one mean free path λ, which isn't calculated. Correlations that make electrons heavier are left out.", "These are the figures of the magnetic order that is given, and can change much with that order.", "The remaining notes are on the crystal's structure and ground state.", "r²SCAN puts the magnetic metals Cr, Fe and Co too low in energy beside many of their compounds, so one that has been made can seem unstable, most of all where that element is among its competing phases.", "r²SCAN can give a metal moments that are too large, or that the real one lacks, and can choose the wrong order."], "caution": "The crystal's structure or ground state is in some doubt; see the notes after the results.", "structure": {"cell": {"a": 5.176, "b": 4.339, "c": 7.146, "beta": 110.51}, "sites": [["Ti", "2e", 0.0233, 0.25, 0.2348], ["Ti", "2e", 0.325, 0.25, 0.9623], ["Ti", "2e", 0.6198, 0.25, 0.4115], ["Co", "2e", 0.1296, 0.25, 0.6007], ["Pt", "2e", 0.7083, 0.25, 0.7967]], "relaxed_in": "r²SCAN", "starting_structure": "a calculated one from the Alexandria database"}, "values": {"plasma_frequency_eV": 1.61, "rms_fermi_velocity_1e5_m_per_s": 1.55, "resistivity_times_mean_free_path_1e-16_ohm_m2": 32.1, "lowest_plasma_frequency_eV": 1.43, "highest_plasma_frequency_eV": 1.76, "resistivity_times_mean_free_path_along_best_axis_1e-16_ohm_m2": 27.3, "resistivity_times_mean_free_path_along_worst_axis_1e-16_ohm_m2": 37.9}, "ground_state": {"method": "r²SCAN", "program": "dft", "energy_above_hull_meV_per_atom": 122, "magnetic_order": "antiferromagnetic", "kind_of_order_is_decided_in_this_method": false}, "notes_on_the_results": {"notes": ["The plasma frequency is 1.76 eV along b, 1.61 at 14° from c and 1.43 at 14° from the normal to the bc plane, with a root mean square of 1.61. On their own k-mesh, these sums have 0.62 states per eV and atom at the Fermi level.", "The resistivity times λ is 27.3 × 10⁻¹⁶ Ω m² along b, 32.9 at 4° from [10−1] and 37.9 at 23° from [101], with a harmonic mean of 32.1.", "The remaining notes are on the crystal's structure and ground state.", "The magnetic order is undecided, since the lowest states are too close to rank with confidence."]}, "run_times": {"this_property": ["r²SCAN single point with band energies, 23 runs (20 atoms, 288 k-points, spin-polarised): from 46 s (bands at 77 k-points) to 5.2 min (bands at 320 k-points) on 16 vCPUs, summing to 40 min.", "BoltzTraP2, band interpolation and Boltzmann transport, 4 runs (20 atoms, 28 bands): from 5 s (77 irreducible k-points) to 14 s (1,386 irreducible k-points) on 4 vCPUs, summing to 34 s.", "BoltzTraP2, band interpolation and Boltzmann transport (20 atoms, 28 bands, 3,810 irreducible k-points): 43 s on 32 vCPUs (AMD EPYC).", "Together these used 11 vCPU-hours."]}}